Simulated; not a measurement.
{"formula": "AgF3", "space_group": "Im-3", "property": "electric field gradients and quadrupole couplings", "method": {"name": "r²SCAN", "program": "dft", "known_error": "In our tests on 74 crystals, none a known magnet or with a U, 83 quadrupole couplings lay typically 10% from the measured ones, but small ones can be far off, and in four salts with nearly degenerate d orbitals Fe's Mössbauer splittings were mostly 1.6 to 3 times too large."}, "notes": ["The gradients are for atoms at rest. Vzz is the tensor's principal value of largest size.", "The gradients are those of the magnetic state, whose order, uneven filling of the orbitals or slight distortion can give a site a gradient or an asymmetry that the structure's symmetry forbids. Where it makes a site's atoms differ, the largest is given.", "The remaining notes are on the crystal's structure and ground state.", "r²SCAN can choose the wrong magnetic order, or give one to a crystal that really has none."], "caution": "The crystal's structure or ground state is in some doubt; see the notes after the results.", "structure": {"cell": {"a": 7.97}, "sites": [["Ag", "8c", 0.25, 0.25, 0.25], ["F", "24g", 0, 0.2086, 0.2859]], "relaxed_in": "r²SCAN", "starting_structure": "a calculated one from the Open Quantum Materials Database"}, "values": {"sites": {"Ag": {"Vzz_1e21_V_per_m2": -0.39, "asymmetry": 0.0, "Vzz_axis": "along ⟨111⟩"}, "F": {"Vzz_1e21_V_per_m2": 26.0, "asymmetry": 0.1}}}, "ground_state": {"method": "r²SCAN", "program": "dft", "energy_above_hull_meV_per_atom": 0, "magnetic_order": "antiferromagnetic"}, "notes_on_the_results": {"notes": ["Among the atoms of Ag, Vzz lies along 4 different directions.", "By Löwdin's projections, Ag's d orbitals hold 8.96 electrons, and dxy + dx²−y² − (dxz + dyz)/2 − dz² is 0.00, with z along the axis of Vzz. These counts move charge from anions to cations, so they compare only between sites with like neighbours, and to about 0.03 electron. A positive imbalance makes Vzz more positive, but uneven p orbitals, which aren't counted, often outweigh it.", "The remaining notes are on the crystal's structure and ground state.", "Without a U, the gap in r²SCAN of a compound with moments on an open d shell can be several times too narrow."]}, "run_times": {"this_property": ["r²SCAN single point with electric field gradients (32 atoms, 6×6×6 k-mesh, spin-polarised): 42 s on 16 vCPUs (AMD EPYC).", "r²SCAN single point (32 atoms, 6×6×6 k-mesh, spin-polarised): 48 s on 16 vCPUs (AMD EPYC).", "Together these used 24 vCPU-minutes."]}}